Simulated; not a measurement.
{"formula": "Ba3P2Se8", "space_group": "P2_1/c", "property": "point defect", "of": {"defect": "interstitial Ba"}, "method": {"name": "r²SCAN+rVV10 supercell at one k-point, searched from several starting structures in PBEsol, corrected for its size, and set against HSE06's band edges", "program": "VASP 6.6.1, with our DFT code for the band edges and the permittivity, and pydefect 0.10.1 for the correction"}, "notes": ["Charges from +2 to 0 were calculated, in a supercell of 104 atoms whose images lie 13.8 Å apart. There, at one mean-value k-point, away from Γ, VASP relaxed seven defect structures with PBEsol, and then, with r²SCAN+rVV10, the best at each charge that the defect held. A relaxation stops, often at its first step in the second functional, once it is predicted to gain under 4 meV more in the first or 8 meV in the second, and that gain is counted. One that runs out of steps may have up to 50 meV left. The size correction (after Kumagai and Oba) uses a static permittivity of 11.2 to 13.6 by axis.", "Only its likeliest places were calculated, so a lower one may have been missed. Only the nearest neighbours are listed, so longer bonds may be left out.", "The remaining notes are on the crystal's structure and ground state.", "The gap in r²SCAN+rVV10 is typically 20 to 30% too narrow, by our tests."], "caution": "Some of these results are doubtful; see the notes after them.", "values": {"host_band_gap_eV": 2.04, "stable_charges": [2, 0], "further_charges_may_be_stable": true, "transition_levels": [{"charges": "+2/0", "above_valence_band_eV": 1.22, "below_conduction_band_eV": 0.82}], "formation_energy_with_fermi_level_at_valence_band_top_eV": {"+2": 1.22, "0": 3.65}, "formation_energy_with_fermi_level_in_mid_gap_eV": 3.25, "growth_for_these_energies": {"favours_the_defect": "most", "chemical_potentials_from_elements_at_0_K_eV": {"Ba": -4.65}, "in_equilibrium_with": ["the phases into which the crystal would decompose, in its place", "solid BaSe from the Materials Project", "solid BaSe₃ from the Materials Project"]}}, "structure": {"cell": {"a": 18.019, "b": 6.888, "c": 12.241, "beta": 89.69}, "sites": [["Ba", "4e", 0.0783, 0.0083, 0.1478], ["Ba", "4e", 0.2545, 0.0682, 0.4719], ["Ba", "4e", 0.4231, 0.516, 0.3271], ["P", "4e", 0.1389, 0.5459, 0.3326], ["P", "4e", 0.3619, 0.0206, 0.1673], ["Se", "4e", 0.0695, 0.716, 0.8975], ["Se", "4e", 0.0908, 0.2309, 0.8927], ["Se", "4e", 0.1248, 0.5472, 0.1537], ["Se", "4e", 0.2486, 0.5856, 0.409], ["Se", "4e", 0.2513, 0.1429, 0.2005], ["Se", "4e", 0.3781, 0.7345, 0.0913], ["Se", "4e", 0.4199, 0.0098, 0.326], ["Se", "4e", 0.421, 0.2345, 0.0646]], "relaxed_in": "r²SCAN+rVV10", "starting_structure": "a calculated one from the Materials Project"}, "ground_state": {"method": "r²SCAN+rVV10", "program": "our DFT code", "energy_above_hull_meV_per_atom": 7, "magnetic_order": "none"}, "notes_on_the_results": {"notes": ["Aligned by the mean electrostatic potential, HSE06's valence-band top lies 0.31 eV below r²SCAN+rVV10's, and its conduction-band bottom 0.25 eV above r²SCAN+rVV10's, whose gap is 1.48 eV with the supercell's settings. Unless it is said below, a deep level stays put while those edges move, so its depth changes by that edge's shift.", "The level (+2/0) takes more than one electron at once, but there the charge +1 lies 0.05 eV higher with its electron self-trapped (and its self-interaction taken out), so near that a negative U isn't shown.", "At a charge of +2, it has 6 Se at 3.09 to 3.41 Å, 2 P at 3.34 to 3.44 Å and 1 Ba at 3.57 Å, and 2 Se atoms have moved 0.7 to 0.9 Å off their sites. At a charge of 0, it has 2 P at 2.85 to 3.45 Å, 5 Se at 3.04 to 3.35 Å and 1 Ba at 3.78 Å, and one Se atom has moved 0.8 Å away from it.", "These energies put the crystal 7 meV per atom above its competing phases of other formulas, which is within the functional's error, so it is taken as level with them, which narrows the chemical potentials' range or fixes them. From its element at 0 K, whatever else that would form, it costs 4.65 eV less.", "The following capture's numbers are only for information, and aren't settled, since one of its two states is never stable. At a charge of +1 the defect can capture a hole from the valence-band top, which frees 1.27 eV. The atoms then move, by 9.9 amu^½ Å in mass-weighted distance, and give 0.74 eV to phonons, so the emission peaks at 0.53 eV. Of that relaxation, 0.09 eV is the correction for the cell's size, mostly for the ions' polarisation beyond it. The motion and its forces are only those within the cell. By the forces that set off that motion, the phonons' mean energy is 17 meV, and so the Huang–Rhys factor is 43. That makes the band 0.26 eV wide at half its height in the cold, and 0.47 eV at 300 K. The two states' parabolas cross 0.09 eV up, which is the classical barrier to capture without light. Any error in HSE06's gap passes into these energies. This capture is at the level (+2/+1), 1.27 eV above the valence-band top and 0.77 eV below the conduction-band bottom. That isn't among the levels above, since the state at a charge of +1 misses being stable by 0.05 eV where it comes nearest. In that state the electron traps itself. 28% of its orbital is on one Se, with 21% on another Se and 19% on one P, up to 4.4 Å away. The first Se's bond to P, of 2.22 Å, lengthens by 0.29 Å, and its 4 bonds to Ba, of 3.29 to 3.52 Å, shorten by between 0.01 and 0.15 Å. The Se moves 0.24 Å relative to those neighbours.", "No run was made at a negative charge, since the search stops where PBEsol shows no level of the defect's own for more electrons, so such a state isn't ruled out.", "With the Fermi level at the valence-band top, the formation energy is 2.48 eV at a charge of +1. By these runs that charge is never stable.", "The remaining notes are on the crystal's structure and ground state.", "Learned potentials relaxed some other structures of this formula and put them higher, and DFT didn't calculate them, so one may still be lower."], "on_the_method": {"known_error": "This sort of defect wasn't checked systematically, but donors' levels deeper than 0.1 eV were 0.4 eV from measured ones on average, and anion vacancies' 0.6 eV; formation energies were 0.5 eV off for Schottky and Frenkel pairs, nearly all in halides, and a like calculation of neutral oxygen vacancies was 0.8 eV off."}}, "run_times": {"this_property": ["Our DFT code, r²SCAN single point, 2 runs (52 atoms): 12 s (8 k-points) and 31 s (30 k-points) on 16 vCPUs (AMD EPYC).", "Our DFT code, r²SCAN single point with band energies, 3 runs (52 atoms): from 19 s (8 k-points, bands at 5 k-points) to 51 s (8 k-points, bands at 32 k-points) on 16 vCPUs (AMD EPYC), summing to 1.7 min.", "Our DFT code, HSE06 single point (52 atoms, 4 k-points): 7.3 min on 32 vCPUs (AMD EPYC).", "Our DFT code, r²SCAN DFPT Γ-point phonons, permittivity and Born charges with their ground state (52 atoms, 12 k-points, further k-points of its own for the field's response): 15 min on 16 vCPUs (AMD EPYC).", "pydefect, finite-size charge corrections, 14 runs: 2 to 7 s each on 4 vCPUs, summing to 45 s.", "Its runs, timed or not, include those on the perfect crystal, and any on an element, but not those behind its hull of competing phases."]}}